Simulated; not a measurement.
{"formula": "V12MnGe3", "space_group": "Pmmm", "property": "magnetocrystalline anisotropy and orbital moments", "method": {"name": "r²SCAN with spin–orbit coupling, in the projected form, by second variation, summed by tetrahedra", "program": "dft", "known_error": "On 20 ferromagnetic metals in our tests, given their measured structures and orders, it had the measured easy direction for 16 and the anisotropy constant within a factor of two for 10, but another order can reverse its sign. r²SCAN has no unique form for spins that can tilt. On 60 random magnets with small cells, in the DFT code but with smearing, older PAW data and coarser k-meshes, the spin–orbit part in its multicollinear form, which we trust less, differed from the projected form's by a median of 21%, and had the other sign for 6. In the projected form, second variation came within 10% of self-consistent runs for 56 of the 58 of those that had both."}, "notes": ["The anisotropy is for 0 K, and includes the dipolar energy. We haven't tested the orbital moments against measurements.", "An element's sites are numbered as they come in the structure.", "The remaining notes are on the crystal's structure and ground state.", "r²SCAN can give a metal moments that are too large, or that the real one lacks, and can choose the wrong order."], "caution": "Some of these results are doubtful; see the notes after them.", "structure": {"cell": {"a": 4.724, "b": 4.716, "c": 9.444}, "sites": [["V", "2m", 0, 0.2552, 0], ["V", "2n", 0, 0.2483, 0.5], ["V", "2s", 0.5, 0, 0.1183], ["V", "2s", 0.5, 0, 0.3709], ["V", "4x", 0.2567, 0.5, 0.246], ["Mn", "1f", 0.5, 0.5, 0], ["Ge", "1h", 0.5, 0.5, 0.5], ["Ge", "2q", 0, 0, 0.2506]], "relaxed_in": "r²SCAN", "starting_structure": "a calculated one from the Alexandria database"}, "values": {"anisotropy_constant_MJ_per_m3": 0.013, "anisotropy_energy_meV_per_magnetic_atom": 0.017, "easy_axis": "a", "hard_axis": "c", "direction_is_clear_of_the_k_point_error": false, "spin_magnetisation_T": 0.06, "orbital_moments_μB": {"spins along a": {"V1": -0.008, "V2": -0.004, "V3": -0.005, "V5": -0.005, "Mn": 0.004}, "spins along b": {"V1": -0.004, "V2": 0.0, "V3": -0.003, "V5": -0.005, "Mn": 0.005}}}, "ground_state": {"method": "r²SCAN", "program": "dft", "energy_above_hull_meV_per_atom": 10, "magnetic_order": "ferrimagnetic"}, "notes_on_the_results": {"notes": ["Spin–orbit coupling is added to the collinear state by second variation. In r²SCAN the spin moments within atomic spheres are V1 0.31, V2 0.06, V3 0.26, V5 0.28, Mn −2.13 μB. The magnetic atoms are taken to be those of Mn.", "The easiest direction comes out as a. Spins along b cost 0.0173 meV per magnetic atom more, and along c, the hardest, 0.0414. The barrier between the first two is K = 0.0132 MJ/m³, to within about 0.0067 from the k-points and how they are summed. K is too near its error, so which direction is easier isn't settled.", "In meV per magnetic atom, the energy along b less that along a is made of +0.0016 from spin–orbit coupling in second variation with smearing, +0.0177 from removing the smearing and −0.0020 from the dipolar fields between the atoms (without a sample's shape). Half the change in each element's spin–orbit energy is V +0.0171, Mn −0.0213, Ge +0.0055. That splits what two elements cause together equally between them, and would add up to the first part if second order were exact. The shares leave out what removing the smearing adds, so they are at best a rough guide to which element causes the anisotropy.", "Orbital moments are means over a site's atoms, projected on orthogonalised (Löwdin) atomic orbitals, in second variation, and positive where parallel to the atom's spin.", "The anisotropy field 2|K|/M would be 0.57 T and the hardness 2.22, but no field, magnetic hardness or energy product is given as a value, since K's sign isn't settled.", "The elements' parts nearly cancel, so second variation may be far off a self-consistent result.", "The dipolar part is summed over the spin density of the run without spin–orbit coupling. It leaves out each atom's field on itself, taking an atom to be all the points that lie nearest to it. With touching spheres as the atoms, it would be −0.0023 meV per magnetic atom, in place of −0.0020.", "In its projected form, r²SCAN sees the spin density only along the direction that is being tested, so a tilt of the spins away from that direction has no exchange field.", "The finest k-mesh has 1,728 points. The directions' energies are summed on it by tetrahedra, which have no smearing but converge more slowly with the k-mesh. The density, the spin and orbital moments and the elements' shares have a Gaussian smearing of 0.1 eV. The PAW data and the cutoff, of 528 eV, are the defaults of the DFT code."]}, "run_times": {"this_property": ["r²SCAN single point (16 atoms, 216 k-points, spin-polarised): 57 s on 8 vCPUs (Intel Xeon).", "NumPy and SciPy, dipolar sum over the spin density: 6 s on 8 vCPUs (Intel Xeon).", "r²SCAN single point with force-theorem magnetic anisotropy, continued from the converged state (16 atoms, 216 k-points, 1,728-point k-mesh for the non-self-consistent bands, spin-polarised): 5.9 min on 8 vCPUs (Intel Xeon).", "Together these used 55 vCPU-minutes."]}}